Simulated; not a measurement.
{"material": "amorphous Y₀.₈Ga₀.₂O₁.₅ on monolayer MoS₂", "family": "amorphous insulators on monolayer channels", "design": {"channel": "MoS2", "host": "Y", "guest": "Ga", "share": 0.2, "nitrogen": 0}, "what": "band alignment of amorphous Y₀.₈Ga₀.₂O₁.₅ and monolayer MoS₂, as the mean of 16 stacks", "method": "A stack is periodic, with one perfect trigonal prismatic sheet of 12 formula units between the two faces of a film of the insulator. The film was melted and quenched alone by the learned potential PET-MAD, with every mass set to 25 u, and four hydrogens on each face, which extra anions balance (two H₂O in an oxide). Restraints kept it within 21 Å, the anions apart, and each hydrogen on an anion near its face. That potential, with D3's dispersion, laid the sheet on the film and set the stack's height. Then r²SCAN+rVV10 relaxed its atoms for up to about eight steps at Γ, and r²SCAN at one other k-point lined up the sheet and the film's middle by the potentials at their atoms. The insulator's edges are medians over 6 cells of the glass alone, which PET-MAD quenched and r²SCAN relaxed. They are from PBE0 with 1/ε∞ of exact exchange, in one snapshot of PET-MAD's zero-point and 300 K vibrations. The sheet is cut from the 2H crystal, as r²SCAN+rVV10 relaxes that. Its edges are the free sheet's in HSE06, each moved as spin–orbit coupling moves r²SCAN's. The code is our DFT code, but for the crystal, the spin–orbit shifts and the glass's ε∞, which are VASP's. The optical permittivity is from r²SCAN in VASP.", "check_against_measurements": {"summary": "This method failed its check, against 20 barriers for holes by photoemission on MoS₂ and WS₂ of one or more layers. A change of insulator was 1.31 eV off (root mean square), where 0.5 was allowed and predicting no change gives 1.28. The values were 1.0 eV off, and the worst, one each of TiO₂ and ZnO, 2.5 eV. Three changes of channel on silica were 0.95 eV off, against 0.57. Six conduction edges by internal photoemission were from 0.4 eV too low to 1.4 eV too high. These figures are from before hydrogen was tethered to the anions in the melt. The channel's gap, which the barrier for electrons subtracts, is unchecked, as are the density, the permittivity and the bonds.", "properties": {}}, "caveats": ["The barriers rest on the dipoles of the film's faces, which the potential and the assumed amount of hydrogen set, and the standard errors leave that out. The potential feels no long-range field, and nothing keeps a film unpolarised. So a stack's barriers are for the film's middle, between faces whose own can differ by 2 eV. An insulator that is grown on a sheet may meet it quite differently, and its screening of the sheet's gap isn't included.", "A stack has a gap if r²SCAN gives it over 0.3 eV at its one k-point. The others are averaged in, and the mean is unsound if they are the majority.", "By our own rule, a cell is partly crystallised if its cations' strongest Bragg peak is over half a perfect crystal's. Glassy ones have 0.15 to 0.4 of it, and some lie between.", "The hybrid's gaps of these glasses can miss those of real films by about 2 eV either way. Silica's is 9.9 eV against a measured 8.9 (Afanas'ev and Stesmans, 2000).", "The quick quench leaves defects in some films, such as molecules of water, or silicon with under four anions."], "percent_of_stacks_with_a_gap": 100.0, "channel_gap_ev": 2.088, "values": {"electron_barrier_ev": 3.084, "hole_barrier_ev": 0.362, "insulator_gap_ev": 5.534, "density_g_cm3": 5.003, "optical_permittivity": 3.707}, "standard_errors_of_sampling": {"electron_barrier_ev": 0.085, "hole_barrier_ev": 0.067, "insulator_gap_ev": 0.07, "density_g_cm3": 0.042, "optical_permittivity": 0.022}, "standard_deviation_between_stacks_ev": 0.234, "with_the_glass_edges_from": {"r2scan": {"electron_barrier_ev": 2.479, "hole_barrier_ev": -0.713}, "hse06": {"electron_barrier_ev": 2.762, "hole_barrier_ev": 0.01}, "dielectric_dependent_pbe0_at_rest": {"electron_barrier_ev": 3.162, "hole_barrier_ev": 0.543}}, "partly_crystallised_but_counted_with_the_rest": {"stacks": "1 of 16", "cells_of_the_glass": "0 of 6"}, "estimate_for_four_sheets": {"how": "No such stack was calculated. Four free sheets' edges are placed by the potentials at their outermost sheet's atoms, in the monolayer's line-up. They are from a 6×6 k-mesh, which can widen the gap by about 0.1 eV.", "electron_barrier_ev": 3.092, "hole_barrier_ev": 0.902, "channel_gap_ev": 1.541}, "definitions": "The barrier for holes is the channel's valence edge less the insulator's, and that for electrons is the insulator's conduction edge less the channel's. By our own rule, the glass's valence edge passes over one filled level for every 20 anions, which in oxides usually puts it 0.2 to 0.7 eV under the highest, and with nitrogen can put it further. Its conduction edge passes over up to as many empty levels that are spread over fewer than ten atoms.", "run_times": ["r²SCAN and HSE06 on the channel in our DFT code, 2 runs (3 to 12 atoms): 8 to 30 s each on 16 vCPUs (AMD EPYC, Intel Xeon).", "melt, quench and vibrations of the glass with PET-MAD, 6 runs (100 atoms): 1,269 to 1,953 s each on 4 vCPUs (AMD EPYC).", "r²SCAN relaxation of the glass in our DFT code, 6 runs (100 atoms): 99 to 642 s each on 16 vCPUs (AMD EPYC, Intel Xeon).", "levels of the glass in our DFT code, once with HSE06 and twice with dielectric-dependent PBE0, 6 runs (100 atoms): 203 to 307 s each on 16 vCPUs (AMD EPYC).", "melt and quench of the film with PET-MAD, 16 runs (127 atoms): 789 to 1,970 s each on 4 vCPUs (AMD EPYC, Intel Xeon).", "relaxation of the sheet on the film with PET-MAD and D3, 16 runs (163 atoms): 282 to 699 s each on 4 vCPUs (AMD EPYC, Intel Xeon).", "r²SCAN+rVV10 relaxation of the stack in our DFT code, 16 runs (163 atoms): 71 to 140 s each on 16 vCPUs (AMD EPYC)."]}